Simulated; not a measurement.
{"material": "amorphous SiO₂/largely crystalline HfO₂ with an oxide layer of 75% Yb and 25% Ta", "family": "dipole layers between amorphous silica and largely crystalline hafnia", "design": {"dopant": "Yb", "codopant": "Ta", "share": 25}, "added_cations_1e14_per_cm2": {"Ta": 1.81, "Yb": 5.44}, "method": "Learned potentials made this structure. NEP89 quenched the two films, and PET-MAD relaxed them, and then, with every mass set to 25 u, melted the middle of the stack at 5000 K, held it at 3200 K for 4.5 ps, cooled it to 1400 K in 9 ps and then to 100 K, and relaxed it. r²SCAN in VASP at 420 eV (PAW, Γ point, dipole correction) then relaxed it for up to 12 steps, towards 0.12 eV/Å. Atoms tagged 0 stayed where the potentials put them, and those tagged 2 moved as one body. A threshold shift is the vacuum step of a blank, which is the same stack with a layer of HfO₂, less this stack's. The learned potential is poor for open 4f shells, so it melted Lu in place of Yb, and only the DFT relaxation tells the two apart. There Yb is trivalent, with its 4f electrons held in the core, so their levels are left out of the gap. Our DFT code has no PAW file of Eu, Gd or Yb with 4f in the core, so VASP calculated these cells. The undoped ones are our DFT code's.", "check_against_measurements": "This method missed its check: for six elements, differences between mean shifts were 0.32 V off, where 0.25 was allowed and predicting no change gives 0.44. That supports a large change's direction, and not its size. The other quantities are unchecked. No measured shift was compared for Yb.", "limits": "There is no silicon channel, gate metal or fixed charge, and the layer was put at the interface by hand. The potentials have no explicit long-range electrostatics. PET-MAD's energies favour large dipoles more than r²SCAN's do, so it probably exaggerates differences between layers. The slab's free faces can set its gap. The melt's height is fixed by an assumed volume for each oxide, which the added thickness mostly repeats.", "note": "This is one small glass. Its step scatters from glass to glass by 0.6 to 1.2 V, depending on the layer, so only the mean of many is a prediction. A state's shares are of its weight inside VASP's PAW spheres, and another division would give other shares.", "zero_of_the_shifts": "The blank only adds HfO₂ to HfO₂, which should shift nothing, yet its vacuum step lies 0.26 ± 0.05 V from that of the stack with no layer, for an unknown cause. So the zero of these shifts is unsure by about that much, and those from the blank were mostly more negative than the measured ones.", "threshold_shift_of_all_cells_V": {"mean": 0.003, "standard_error": 0.075, "cells": 128, "mean_from_the_stack_with_no_layer": 0.268}, "r2SCAN": {"vacuum_step_hafnia_less_silica_eV": -3.021, "slab_gap_eV": 2.737, "highest_filled_state_shares": {"O": 0.9, "Si": 0.01, "Hf": 0.01, "Yb": 0.05, "Ta": 0.03}, "lowest_empty_state_shares": {"O": 0.14, "Si": 0.0, "Hf": 0.85, "Yb": 0.0, "Ta": 0.01}, "threshold_shift_V": 1.395, "largest_force_left_eV_per_angstrom": 0.106, "dopants": {"Ta": {"effective_coordination_number": 5.09, "oxygen_bond_angstrom": 1.957, "share_of_its_oxygens_on_Si": 0.27, "share_of_its_oxygens_on_Hf": 0.73}, "Yb": {"effective_coordination_number": 4.98, "oxygen_bond_angstrom": 2.176, "share_of_its_oxygens_on_Si": 0.66, "share_of_its_oxygens_on_Hf": 0.45}}, "Si_O_Si_bridges": 37, "oxygens_on_one_Si": 22, "O_O_bonds": 0}, "structure_from_the_learned_potentials": {"cell_angstrom": [10.5, 10.5, 29.0], "elements": "O Si O O O O O O O O O O O Si Si Si O O Si Si O O O O Si Si O Si Si O Si O Si O O O O Si O Si Si O O O Si O O O O O Si O O O O O O O Si O Si O Si O O Si Si Si Si O O O O Hf O O O Hf O O O Hf O O Hf O O Hf Hf O O Hf O O O O Hf O O O O Hf Hf O Hf O Hf Hf O Hf O O O Hf O O Hf O O Hf O O O Hf Hf O Hf O O O O Hf Hf O O Hf O O O O O Hf O O Yb O O O Yb Yb Ta O O O O O Yb O O Ta O Yb Yb O O O", "tags": "1001100011101111001100100000111001101100011111010110100111100001110011001211212221112211222111111221212222212112122211212211211122122112211122211111111111111111111111", "positions_angstrom": [[0.524, 9.519, 11.584], [8.002, 7.991, 5.918], [7.133, 3.147, 7.289], [10.442, 5.905, 12.552], [5.151, 6.52, 9.828], [8.863, 3.274, 5.381], [6.727, 7.056, 5.531], [1.797, 2.548, 8.368], [0.946, 3.082, 16.348], [2.564, 2.365, 14.113], [5.942, 8.968, 15.079], [3.029, 1.208, 6.454], [0.405, 3.37, 12.949], [4.943, 9.672, 16.138], [10.342, 5.785, 14.15], [5.378, 4.717, 16.478], [7.755, 9.486, 5.256], [6.931, 1.698, 5.032], [6.209, 8.6, 13.453], [4.003, 10.448, 12.118], [6.109, 5.636, 7.664], [7.339, 0.576, 7.392], [10.299, 3.564, 10.048], [2.779, 5.827, 8.27], [5.842, 5.8, 6.077], [6.678, 1.872, 8.159], [9.803, 2.257, 7.837], [6.895, 0.259, 5.834], [3.168, 9.519, 9.297], [3.12, 7.983, 9.709], [10.204, 8.419, 15.263], [10.271, 7.116, 8.049], [10.006, 3.238, 6.518], [3.73, 10.414, 10.524], [6.368, 3.989, 15.416], [5.298, 10.439, 5.836], [6.629, 4.569, 10.19], [3.32, 2.743, 12.666], [10.113, 4.796, 6.964], [2.876, 5.554, 6.67], [8.895, 7.682, 8.708], [7.165, 1.93, 9.657], [5.628, 9.754, 17.699], [5.108, 9.416, 12.566], [1.094, 9.88, 13.057], [2.667, 10.092, 12.945], [8.03, 8.326, 7.503], [2.458, 2.952, 11.388], [1.516, 6.285, 6.085], [4.562, 5.974, 16.003], [0.245, 9.892, 10.028], [4.183, 9.732, 8.002], [6.002, 7.056, 13.115], [0.881, 2.665, 5.869], [4.234, 6.1, 5.946], [9.51, 8.915, 9.602], [4.406, 1.46, 12.589], [1.577, 9.818, 9.066], [3.495, 6.434, 9.65], [3.01, 3.944, 6.476], [10.464, 6.344, 6.625], [6.355, 4.455, 5.262], [4.367, 0.51, 7.04], [3.024, 5.645, 10.942], [10.445, 0.992, 9.955], [6.499, 5.812, 9.212], [2.219, 2.569, 6.788], [7.271, 3.165, 5.676], [0.312, 2.334, 9.108], [7.89, 6.662, 9.439], [9.401, 7.14, 5.619], [5.075, 1.674, 7.942], [4.059, 9.927, 19.895], [9.203, 10.041, 23.54], [3.882, 1.894, 20.327], [0.516, 6.945, 20.104], [5.703, 8.577, 22.146], [0.391, 2.883, 18.183], [2.203, 0.8, 21.96], [2.204, 3.325, 22.148], [7.454, 0.834, 23.916], [9.076, 5.915, 19.852], [2.043, 9.282, 18.579], [7.308, 4.296, 12.622], [7.452, 7.459, 22.436], [3.952, 6.085, 23.908], [7.482, 7.202, 20.264], [3.679, 2.989, 18.583], [2.204, 10.042, 23.541], [3.954, 8.893, 23.968], [9.201, 0.794, 21.957], [5.691, 0.641, 19.823], [7.402, 4.658, 20.146], [6.835, 1.499, 14.63], [9.17, 9.608, 15.444], [7.502, 1.966, 20.34], [7.537, 3.228, 18.731], [3.954, 0.835, 23.911], [2.204, 8.575, 22.149], [7.352, 9.982, 19.836], [5.704, 6.051, 21.955], [2.4, 5.823, 19.827], [3.953, 2.21, 22.441], [9.203, 3.32, 22.152], [5.703, 4.794, 23.537], [7.45, 3.644, 23.966], [3.952, 7.461, 22.438], [8.42, 0.409, 14.012], [7.452, 8.893, 23.963], [3.965, 8.408, 18.513], [7.612, 9.322, 13.122], [0.455, 3.642, 23.966], [4.313, 0.568, 15.812], [5.704, 10.043, 23.54], [9.205, 8.572, 22.148], [0.451, 6.083, 23.916], [9.18, 0.543, 19.84], [0.322, 9.762, 20.186], [9.207, 6.044, 21.955], [2.117, 0.383, 19.904], [2.198, 6.049, 21.958], [3.954, 3.644, 23.966], [9.452, 4.332, 18.657], [7.934, 3.339, 14.214], [0.453, 7.455, 22.442], [0.405, 1.852, 20.214], [5.775, 5.893, 19.792], [5.716, 2.163, 18.5], [0.454, 8.891, 23.968], [7.453, 6.086, 23.908], [9.038, 1.861, 18.26], [2.203, 4.793, 23.539], [7.452, 2.207, 22.442], [9.206, 7.175, 18.314], [1.818, 4.122, 18.968], [0.454, 2.207, 22.44], [5.703, 3.327, 22.146], [0.614, 8.164, 16.653], [9.379, 9.684, 18.227], [2.182, 1.618, 18.315], [5.706, 0.801, 21.959], [9.203, 4.792, 23.54], [0.451, 0.832, 23.912], [0.892, 8.696, 14.152], [2.648, 6.814, 15.928], [2.573, 6.792, 18.119], [3.956, 7.168, 20.316], [8.446, 1.939, 12.65], [8.195, 3.156, 10.939], [7.44, 8.52, 18.311], [0.569, 2.515, 14.51], [4.149, 4.651, 19.71], [9.51, 7.032, 14.85], [9.516, 4.475, 14.738], [4.376, 3.888, 13.161], [5.673, 7.284, 18.39], [1.131, 4.638, 11.378], [6.27, 4.769, 17.892], [3.725, 8.624, 16.478], [0.26, 8.457, 18.55], [1.33, 5.742, 14.814], [5.527, 5.334, 12.076], [4.859, 2.277, 14.876], [0.295, 0.654, 13.673], [4.232, 3.515, 16.716], [9.313, 1.988, 15.158]]}, "structure_after_r2SCAN": {"cell_angstrom": [10.5, 10.5, 29.0], "elements": "O Si O O O O O O O O O O O Si Si Si O O Si Si O O O O Si Si O Si Si O Si O Si O O O O Si O Si Si O O O Si O O O O O Si O O O O O O O Si O Si O Si O O Si Si Si Si O O O O Hf O O O Hf O O O Hf O O Hf O O Hf Hf O O Hf O O O O Hf O O O O Hf Hf O Hf O Hf Hf O Hf O O O Hf O O Hf O O Hf O O O Hf Hf O Hf O O O O Hf Hf O O Hf O O O O O Hf O O Yb O O O Yb Yb Ta O O O O O Yb O O Ta O Yb Yb O O O", "tags": "1001100011101111001100100000111001101100011111010110100111100001110011001211212221112211222111111221212222212112122211212211211122122112211122211111111111111111111111", "positions_angstrom": [[0.682, 9.372, 11.476], [8.002, 7.991, 5.918], [7.133, 3.147, 7.289], [10.326, 5.639, 12.514], [5.158, 6.325, 9.885], [8.863, 3.274, 5.381], [6.727, 7.056, 5.531], [1.797, 2.548, 8.368], [1.073, 2.717, 16.285], [2.634, 2.086, 14.051], [6.015, 8.717, 14.93], [3.029, 1.208, 6.454], [0.454, 3.127, 12.911], [5.041, 9.341, 16.049], [10.32, 5.481, 14.108], [5.494, 4.322, 16.395], [7.755, 9.486, 5.256], [6.931, 1.698, 5.032], [6.307, 8.364, 13.305], [4.079, 10.225, 12.057], [6.109, 5.636, 7.664], [7.339, 0.576, 7.392], [10.338, 3.482, 10.061], [2.779, 5.827, 8.27], [5.842, 5.8, 6.077], [6.678, 1.872, 8.159], [9.803, 2.257, 7.837], [6.895, 0.259, 5.834], [3.172, 9.442, 9.254], [3.222, 7.926, 9.72], [10.3, 8.124, 15.155], [10.271, 7.116, 8.049], [10.006, 3.238, 6.518], [3.679, 10.334, 10.507], [6.446, 3.594, 15.317], [5.298, 10.439, 5.836], [6.784, 4.492, 10.139], [3.376, 2.536, 12.619], [10.113, 4.796, 6.964], [2.876, 5.554, 6.67], [8.895, 7.682, 8.708], [7.152, 1.858, 9.662], [5.779, 9.316, 17.593], [5.267, 9.238, 12.396], [1.222, 9.604, 12.972], [2.814, 9.758, 12.957], [8.03, 8.326, 7.503], [2.524, 2.796, 11.343], [1.516, 6.285, 6.085], [4.682, 5.6, 15.955], [0.293, 9.817, 9.962], [4.183, 9.732, 8.002], [6.03, 6.825, 13.008], [0.881, 2.665, 5.869], [4.234, 6.1, 5.946], [9.499, 8.905, 9.611], [4.457, 1.236, 12.559], [1.587, 9.695, 8.962], [3.504, 6.359, 9.664], [3.01, 3.944, 6.476], [10.464, 6.344, 6.625], [6.355, 4.455, 5.262], [4.367, 0.51, 7.04], [2.994, 5.578, 10.954], [10.513, 0.919, 9.921], [6.545, 5.758, 9.201], [2.219, 2.569, 6.788], [7.271, 3.165, 5.676], [0.334, 2.278, 9.084], [7.882, 6.676, 9.445], [9.401, 7.14, 5.619], [5.075, 1.674, 7.942], [4.239, 9.403, 19.748], [9.371, 9.452, 23.362], [4.045, 1.35, 20.164], [0.678, 6.406, 19.972], [5.871, 7.989, 21.969], [0.544, 2.377, 18.078], [2.371, 0.212, 21.782], [2.372, 2.737, 21.971], [7.622, 0.246, 23.738], [9.236, 5.393, 19.688], [2.227, 8.75, 18.496], [7.315, 3.999, 12.601], [7.62, 6.87, 22.259], [4.12, 5.497, 23.73], [7.65, 6.66, 20.111], [3.819, 2.483, 18.445], [2.372, 9.454, 23.364], [4.122, 8.305, 23.79], [9.369, 0.206, 21.779], [5.86, 0.113, 19.62], [7.562, 4.129, 19.999], [6.925, 1.14, 14.514], [9.286, 9.326, 15.363], [7.662, 1.423, 20.177], [7.699, 2.717, 18.59], [4.122, 0.246, 23.734], [2.372, 7.987, 21.971], [7.515, 9.458, 19.652], [5.872, 5.463, 21.777], [2.566, 5.308, 19.647], [4.121, 1.622, 22.263], [9.371, 2.732, 21.974], [5.871, 4.206, 23.359], [7.618, 3.056, 23.789], [4.12, 6.873, 22.26], [8.532, 0.116, 13.897], [7.62, 8.304, 23.786], [4.135, 7.902, 18.376], [7.752, 9.018, 13.022], [0.623, 3.053, 23.789], [4.42, 0.27, 15.839], [5.872, 9.455, 23.362], [9.373, 7.984, 21.971], [0.619, 5.494, 23.739], [9.331, 0.011, 19.67], [0.475, 9.238, 20.031], [9.375, 5.456, 21.778], [2.292, -0.139, 19.736], [2.366, 5.461, 21.78], [4.122, 3.056, 23.788], [9.612, 3.806, 18.552], [8.013, 3.01, 14.126], [0.621, 6.867, 22.264], [0.565, 1.306, 20.085], [5.949, 5.376, 19.622], [5.874, 1.691, 18.365], [0.622, 8.303, 23.79], [7.621, 5.497, 23.73], [9.202, 1.352, 18.132], [2.371, 4.205, 23.362], [7.62, 1.619, 22.264], [9.384, 6.664, 18.167], [1.973, 3.59, 18.885], [0.622, 1.618, 22.263], [5.871, 2.739, 21.968], [0.777, 7.821, 16.502], [9.539, 9.18, 18.08], [2.322, 1.106, 18.174], [5.874, 0.213, 21.782], [9.371, 4.204, 23.362], [0.619, 0.244, 23.734], [0.931, 8.368, 13.989], [2.766, 6.431, 15.759], [2.692, 6.307, 17.958], [4.116, 6.636, 20.152], [8.552, 1.665, 12.579], [8.273, 3.005, 10.908], [7.612, 8.027, 18.098], [0.653, 2.21, 14.434], [4.312, 4.152, 19.529], [9.544, 6.746, 14.844], [9.514, 4.192, 14.736], [4.423, 3.667, 13.138], [5.848, 6.819, 18.266], [1.18, 4.486, 11.394], [6.437, 4.318, 17.781], [3.859, 8.238, 16.369], [0.431, 7.947, 18.411], [1.356, 5.428, 14.683], [5.59, 5.081, 11.994], [4.964, 1.918, 14.758], [0.417, 0.362, 13.621], [4.34, 3.138, 16.644], [9.387, 1.672, 15.082]]}, "run_times": ["melt and quench of 2 cells with the learned potential PET-MAD, 64 runs (166 atoms): 2,061 to 5,567 s each on 4 vCPUs (AMD EPYC, Intel Xeon).", "r²SCAN relaxation in VASP, 128 runs (166 atoms): 935 to 7,889 s each on 16 vCPUs (AMD EPYC, Intel Xeon).", "HSE06 single point in VASP, 4 runs (166 atoms): 1,552 to 1,945 s each on 16 vCPUs (AMD EPYC)."]}